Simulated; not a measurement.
{"formula": "Ge2ON2", "space_group": "Cc", "property": "effective masses", "method": {"name": "r²SCAN without spin–orbit coupling or phonons, as the bare bands' conductivity masses, averaged over each edge's carriers at 300 K", "program": "The DFT code and BoltzTraP2 26.3.1", "known_error": "We have no test on bands as narrow as its holes', whose masses depend strongly on the functional, and whose real carriers often hop as small polarons, while in our tests the electrons' masses of 12 semiconductors were 8% off HSE06's."}, "notes": ["A carrier's mass is the harmonic mean over directions.", "The distance to the next band is the least at one k-point, among the states within 0.1 eV of the edge.", "Coordinates of k are in the reciprocal axes of the conventional cell.", "The remaining notes are on the crystal's structure and ground state.", "The gap in r²SCAN is typically 20 to 30% too narrow, by our tests."], "caution": "The crystal's structure or ground state is in some doubt; see the notes after the results.", "structure": {"cell": {"a": 5.35, "b": 9.717, "c": 5.313, "beta": 108.59}, "sites": [["Ge", "4a", 0, 0.0834, 0], ["Ge", "4a", 0.009, 0.2428, 0.5045], ["O", "4a", 0.1577, 0.3762, 0.379], ["N", "4a", 0.0721, 0.0784, 0.3601], ["N", "4a", 0.1512, 0.2243, 0.8689]], "relaxed_in": "r²SCAN", "starting_structure": "a calculated one from the Alexandria database"}, "values": {"electron_mass_mₑ": 0.31, "electron_masses_by_direction_mₑ": {"at 4° from the normal to the ab plane": 0.26, "at 4° from a": 0.33, "along b": 0.37}, "electron_density_of_states_mass_mₑ": 0.31, "effective_density_of_conduction_states_at_300_K_per_cm3": 4.3e+18, "conduction_bottom_at": "Γ", "distance_to_the_next_conduction_band_eV": 2.58, "hole_mass_mₑ": 3.0, "hole_masses_by_direction_mₑ": {"at 9° from [10−1]": 2.3, "along b": 2.9, "at 9° from [101]": 4.6}, "hole_density_of_states_mass_mₑ": 4.8, "effective_density_of_valence_states_at_300_K_per_cm3": 2.7e+20, "valence_top_at": "zone-boundary point k = (0.5, 0.5, 0)", "distance_to_the_next_valence_band_eV": 0.07}, "ground_state": {"method": "r²SCAN", "program": "dft", "energy_above_hull_meV_per_atom": 73, "magnetic_order": "none"}, "notes_on_the_results": {"notes": ["The remaining notes are on the crystal's structure and ground state.", "Another structure of this formula, a measured one (COD 1001224) in space group Cmc2_1, lies 69 meV per atom below the crystal."]}, "run_times": {"this_property": ["r²SCAN single point with band energies, 2 runs (10 atoms, 80 k-points): 24 s (bands at 142 k-points) and 42 s (bands at 130 k-points) on 4 vCPUs (Intel Xeon).", "r²SCAN single point with band energies, 3 runs (10 atoms, 80 k-points): from 13 s (bands at 294 k-points) to 17 s (bands at 320 k-points) on 16 vCPUs (Intel Xeon), summing to 44 s.", "BoltzTraP2, band interpolation and Boltzmann transport (10 atoms, 4 bands, 526 irreducible k-points): 8 s on 4 vCPUs (Intel Xeon).", "Together these used 17 vCPU-minutes."]}}